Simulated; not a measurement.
{"material": "amorphous InGaZnO₄", "defect": "Ru in place of In", "method": "These results are calculated by density functional theory, in the hybrid HSE06 unless a key names another functional. The film is modelled by 6 periodic cells, with no surface, which were chosen from 8 for a low energy and a wide gap. First the learned potential PET-MAD-S 1.6 quenched them from the melt at about 60 K/ps, with springs to keep hot anions from pairing. r²SCAN then aged each by keeping whichever of over 100 local disturbances lowered it, and r²SCAN+rVV10 relaxed it to zero stress. Plain r²SCAN then relaxed its atoms once more. Each site is a random In atom of a cell. The film only relaxes about the defect, and isn't melted or annealed with it, so an impurity that was there during growth may be bonded otherwise. Our plane-wave PAW DFT code relaxed each charge at fixed volume and spin, first in r²SCAN (500 eV) from distorted starts and from the neighbouring charges' structures, and then in HSE06 (450 eV) from the best of those, at the k-point (¼, ¼, ¼), with Γ too for the band edges. Spin–orbit coupling and zero-point motion are left out. Charged cells have Kumagai and Oba's correction, and vertical levels that of Gake et al., both in our own code, with the film's dielectric constants from perturbation theory in r²SCAN, at Γ in one to three of its cells.", "known_error": "In our tests, mostly on vacancies, H and main-group guests in oxides and nitrides, a site's thermodynamic level in HSE06 moved by 0.05 eV in VASP at the same structures (root mean square), by 0.2 in a cell four times as large, and by 0.2 with 60% more starts, which moved a mean of six sites by 0.1. Most hardly moved, and a few by 1 eV or more. Those starts moved HSE06's vertical levels by 0.4 eV, and formation energies in both HSE06 and r²SCAN by 0.2, apart from two sites in Si₃N₄. Where we compared them, HSE06's gaps of such cells lay from about 1.5 eV under measured ones (SiO₂ and AlN) to about 1 over (Nb₂O₅), so whether a level near an edge is in a real film's gap isn't settled.", "check_against_measurements": "In HSE06, eleven vertical levels in amorphous oxides were 0.9 eV from measured absorption, photoemission and detrapping energies (root mean square), which misses our bar of 0.6, though an absorption also has the attraction that these leave out. The error in a change was 1.2 eV, against 2.1 for predicting none. HSE06's thermodynamic levels in two silicate glasses failed against redox potentials in melts: under 80% of pairs were in order, and changes were worse than predicting none. A melt compensates each charge and these cells don't, and the errors follow the defect's charge, by about 1 eV for each unit.", "definitions": "A level is the Fermi level at which two relaxed charges are equal in energy, whatever barrier lies between them. A vertical level keeps the atoms of its first charge, and has no attraction between electron and hole. Each method's edges are its own highest filled and lowest empty levels of the same cell with nothing added. They can be tail states, and they and the film's own traps can lie on the miscoordinated atoms that a fast quench leaves. U is the level at which a charge gains an electron less that at which it loses one. It is given only at sites where every carrier is on or beside the defect, and the spin on the Ru changes in both steps with no bond between anions made or broken, so its mean needn't be the difference of the mean levels. A carrier counts as spread if under about half of it lies in a sphere of 15 atoms' volume. So small a cell can't hold a shallow, hydrogen-like state. A state with no unpaired electron is spin-restricted. Each method has its own state of each charge, which is the lowest that it found, except that one with a spread carrier has to be 0.7 eV lower to count, and one with a carrier trapped elsewhere 0.5 eV. Charges that weren't tried can be lower, as the film itself can trap further carriers. A bond is any contact within 0.45 Å of the covalent radii's sum that no third atom bridges at over 80°. Formation energies have the Fermi level at the method's own valence edge, and exchange atoms with hcp Ru and tetragonal In. They leave out what the glass itself gained, where undoing the defect shows a gain. If the Ru held all the change, its formal valence would be the charge plus 3. An atom's spin or share is that in its Voronoi cell.", "charges_tried": ["+3", "+2", "+1", "0", "−1"], "site": "4 of 6", "place_angstrom": [7.21, 10.22, 10.59], "bonds_of_the_In_that_was_there_in_r2scan": "O at 2.08, O at 2.10, O at 2.16, O at 2.19, O at 2.25, O at 2.38 Å", "the_host_cells_atoms_by_number_of_bonds_in_r2scan": {"Ga": {"4": 9, "5": 5, "6": 1}, "In": {"5": 5, "6": 10}, "O": {"3": 24, "4": 36}, "Zn": {"4": 11, "5": 4}}, "structure_before_relaxing_made_from_the_r2scan_host": {"lattice_angstrom": [[10.903, -0.011, -0.027], [-0.012, 10.698, -0.102], [-0.027, -0.1, 10.955]], "positions_angstrom": {"Ga1": [5.69, 5.49, 4.15], "Ga2": [9.83, 1.01, 4.79], "Ga3": [9.52, 4.23, 11.1], "Ga4": [4.11, -0.54, 3.29], "Ga5": [3.78, 9.61, 0.17], "Ga6": [2.34, 6.7, 9.95], "Ga7": [9.78, 8.36, 5.24], "Ga8": [8.16, 7.44, -0.08], "Ga9": [10.02, 4.22, 5.88], "Ga10": [1.46, 1.82, 6.13], "Ga11": [1.55, 4.39, 7.52], "Ga12": [-0.01, 6.71, 0.47], "Ga13": [7.14, 2.9, 5.71], "Ga14": [5.01, 8.21, 5.47], "Ga15": [5.27, 1.11, 8.09], "In16": [8.59, 1.51, 8.51], "In17": [2.72, 9.09, 8.07], "In18": [6.26, 4.55, 12.26], "In19": [3.75, 6.66, 1.92], "In20": [1.58, 0.93, 1.96], "In21": [7.14, 10.53, 5.3], "In22": [9.68, 1.56, 0.81], "In23": [7.26, 4.57, 8.95], "In24": [11.16, 9.44, 10.3], "In25": [0.88, 8.36, 2.6], "In26": [9.12, 5.59, 3.28], "In27": [4.13, 5.8, 7.1], "In28": [4.2, 4.17, -1.23], "In29": [3.87, 2.98, 3.33], "O30": [9.85, 7.59, 10.16], "O31": [3.21, 2.49, 10.66], "O32": [10.76, 5.06, 7.33], "O33": [8.02, 0.63, 1.49], "O34": [9.54, 3.87, 1.92], "O35": [7.96, 1.67, 4.49], "O36": [6.08, 3.6, 10.45], "O37": [9.01, 0.54, 6.68], "O38": [3.69, 0.23, 8.37], "O39": [5.23, 7.38, 3.78], "O40": [9.3, 10.7, 9.89], "O41": [10.69, 9.85, 1.39], "O42": [1.63, 2.57, 7.81], "O43": [3.7, 7.79, 6.78], "O44": [4.45, 4.93, 2.85], "O45": [3.91, 9.66, 4.97], "O46": [2.21, 10.51, 0.02], "O47": [7.72, 8.63, 1.25], "O48": [5.56, 3.63, 4.93], "O49": [2.52, 4.99, 6.0], "O50": [9.61, 8.48, 7.1], "O51": [2.04, 9.99, 3.12], "O52": [8.32, 4.37, 5.25], "O53": [5.74, 2.71, 2.07], "O54": [2.07, 6.73, 3.03], "O55": [0.3, 5.04, -0.19], "O56": [-0.04, 4.95, 4.36], "O57": [3.71, 8.11, 9.82], "O58": [3.05, 5.4, 11.16], "O59": [10.59, 1.43, 3.07], "O60": [8.25, 6.23, 7.98], "O61": [0.65, 8.06, 4.85], "O62": [8.11, 5.48, 10.88], "O63": [6.79, 0.59, 8.94], "O64": [1.24, 7.59, 8.7], "O65": [5.65, 6.68, 0.85], "O66": [0.68, 2.01, 0.3], "O67": [3.73, 1.06, 2.41], "O68": [1.96, 3.17, 2.44], "O69": [5.79, 6.15, 5.9], "O70": [6.55, 8.85, 6.33], "O71": [7.79, 3.18, 7.49], "O72": [5.41, 5.67, 8.77], "O73": [10.7, 2.55, 5.58], "O74": [2.7, 5.26, 8.66], "O75": [1.02, 10.36, 8.58], "O76": [4.71, 2.93, 8.02], "O77": [8.9, 2.84, 10.13], "O78": [7.13, 5.43, 2.98], "O79": [0.73, 0.15, 5.84], "O80": [7.06, 8.27, 9.62], "O81": [9.15, 9.87, 4.26], "O82": [2.93, 2.13, 5.09], "O83": [6.08, 10.27, 3.39], "O84": [8.66, 7.05, 4.75], "O85": [10.09, 7.01, 2.05], "O86": [5.94, 1.32, 6.31], "O87": [4.17, 8.82, 1.79], "O88": [1.47, 7.77, 0.44], "O89": [5.23, 10.69, 0.02], "Zn90": [7.69, 8.19, 7.76], "Zn91": [10.29, 6.86, 8.16], "Zn92": [1.55, 6.1, 4.72], "Zn93": [0.2, 3.35, 3.21], "Zn94": [1.78, 3.77, 0.58], "Zn95": [10.51, 10.23, 7.29], "Zn96": [5.43, 7.18, 9.97], "Zn97": [4.33, 2.7, 6.2], "Zn98": [8.96, 9.74, 2.29], "Zn99": [1.98, 9.57, 5.04], "Zn100": [7.74, 6.07, 6.13], "Zn101": [6.83, 1.35, 2.84], "Zn102": [2.18, 1.23, 9.48], "Zn103": [4.72, 1.74, 0.7], "Zn104": [6.16, 8.3, 2.34], "Ru105": [7.21, 10.22, 10.59]}}, "gap_in_hse06_ev": 2.78, "gap_in_r2scan_ev": 1.63, "levels": [{"charges": "+3/+2", "above_valence_edge_in_hse06_ev": -0.04, "below_conduction_edge_in_hse06_ev": 2.83, "above_valence_edge_in_r2scan_ev": -0.5, "notes_on_hse06": ["Here it lies below the valence edge, so charge +3 is at best metastable."]}, {"charges": "+2/+1", "above_valence_edge_in_hse06_ev": 1.45, "below_conduction_edge_in_hse06_ev": 1.34, "above_valence_edge_in_r2scan_ev": 0.87}, {"charges": "+1/0", "above_valence_edge_in_hse06_ev": 2.4, "below_conduction_edge_in_hse06_ev": 0.39, "above_valence_edge_in_r2scan_ev": 1.77}, {"charges": "0/−1", "above_valence_edge_in_hse06_ev": 3.69, "below_conduction_edge_in_hse06_ev": -0.91, "above_valence_edge_in_r2scan_ev": 2.79, "notes_on_hse06": ["Here it lies above the conduction edge, so charge −1 is at best metastable."]}], "vertical_levels": [{"from_charge": "+3", "to_charge": "+2", "above_valence_edge_in_hse06_ev": 0.93, "below_conduction_edge_in_hse06_ev": 1.86}, {"from_charge": "+2", "to_charge": "+1", "above_valence_edge_in_hse06_ev": 2.4, "below_conduction_edge_in_hse06_ev": 0.39}, {"from_charge": "+1", "to_charge": "+2", "above_valence_edge_in_hse06_ev": 0.51, "below_conduction_edge_in_hse06_ev": 2.28}, {"from_charge": "+1", "to_charge": "0", "above_valence_edge_in_hse06_ev": 3.14, "below_conduction_edge_in_hse06_ev": -0.36, "notes_on_hse06": ["Here it lies within the conduction band."]}, {"from_charge": "0", "to_charge": "+1", "above_valence_edge_in_hse06_ev": 1.64, "below_conduction_edge_in_hse06_ev": 1.15}, {"from_charge": "−1", "to_charge": "0", "above_valence_edge_in_hse06_ev": 2.73, "below_conduction_edge_in_hse06_ev": 0.05}], "u_by_charge_in_hse06_ev": {"+2": 1.49, "+1": 0.95, "0": 1.29}, "states_in_hse06": [{"charge": "+3", "unpaired_electrons": 2, "carriers": "on or beside the defect", "formation_energy_in_r2scan_ev": 0.74, "correction_included_in_hse06_ev": 1.06, "bonds_of_the_added_Ru": "O at 1.81, O at 1.85, O at 1.85, O at 1.92, O at 1.94, O at 2.17 Å", "atoms_with_most_spin": [{"atom": "Ru105", "spin": 1.29}, {"atom": "O40", "spin": 0.36, "from_the_added_atom_angstrom": 1.9, "bonds": "Ru at 1.85, In at 2.32 Å"}, {"atom": "O89", "spin": 0.21, "from_the_added_atom_angstrom": 1.9, "bonds": "Ga at 1.86, Ru at 1.94, Zn at 2.00 Å"}], "other_minima": [{"uncorrected_energy_over_this_in_hse06_ev": -0.34, "unpaired_electrons": 4, "carriers": "some trapped elsewhere in the film"}, {"uncorrected_energy_over_this_in_hse06_ev": 0.49, "unpaired_electrons": 0}], "unpaired_electrons_tried_in_either_method": [0, 2, 4], "starts": {"HSE06": 3, "r²SCAN": 22}, "largest_force_ev_per_angstrom": 0.012, "relaxed_positions_of_atoms_that_moved_over_0.15_angstrom": {"Ga3": [10.23, 3.42, 10.85], "Ga6": [2.23, 6.64, 10.08], "Ga8": [7.83, 7.48, -0.01], "Ga12": [-0.54, 6.53, 0.41], "Ga15": [5.12, 1.05, 8.07], "In16": [8.49, 1.66, 8.36], "In18": [7.16, 4.05, 12.17], "In19": [4.03, 6.67, 2.01], "In22": [9.64, 1.2, 1.31], "In23": [7.55, 4.65, 8.97], "In24": [11.18, 9.23, 10.31], "In25": [1.04, 8.2, 2.51], "In26": [9.1, 5.76, 3.43], "In28": [4.4, 4.17, -1.21], "O30": [9.63, 7.71, 10.14], "O33": [7.59, 0.81, 1.03], "O34": [9.13, 3.29, 1.41], "O36": [6.33, 3.66, 10.36], "O38": [3.65, 0.1, 8.54], "O39": [5.4, 7.38, 3.66], "O40": [8.88, 10.7, 9.82], "O41": [10.57, 9.99, 1.28], "O44": [4.36, 4.9, 3.01], "O45": [3.85, 9.52, 4.89], "O47": [7.74, 9.05, 1.06], "O54": [2.26, 6.69, 3.05], "O55": [0.45, 4.99, 0.09], "O58": [3.31, 5.56, 11.23], "O62": [8.47, 5.64, 11.07], "O63": [6.69, 0.7, 9.11], "O65": [6.06, 7.02, 0.7], "O66": [0.37, 1.97, 0.23], "O71": [7.47, 3.19, 7.41], "O76": [4.53, 2.81, 8.07], "O77": [9.2, 3.28, 9.38], "O78": [7.22, 5.27, 2.91], "O80": [6.96, 8.65, 9.61], "O85": [9.96, 7.22, 2.14], "O86": [5.88, 1.16, 6.38], "O88": [1.15, 7.61, 0.45], "Zn93": [0.41, 3.26, 3.51], "Zn94": [2.16, 4.12, 0.81], "Zn96": [5.29, 7.16, 9.91], "Zn98": [9.18, 9.13, 2.38], "Zn104": [6.19, 8.53, 2.23], "Ru105": [7.17, 10.36, 10.45]}}, {"charge": "+2", "unpaired_electrons": 3, "carriers": "on or beside the defect", "lowest_of_the_charges_tried_at_fermi_levels": "below 1.45 eV", "formation_energy_in_r2scan_ev": 0.24, "correction_included_in_hse06_ev": 0.47, "bonds_of_the_added_Ru": "O at 1.87, O at 1.91, O at 1.93, O at 1.97, O at 2.02, O at 2.06 Å", "atoms_with_most_spin": [{"atom": "Ru105", "spin": 2.02}, {"atom": "O40", "spin": 0.29, "from_the_added_atom_angstrom": 1.9, "bonds": "Ru at 1.87, In at 2.35 Å"}, {"atom": "O89", "spin": 0.16, "from_the_added_atom_angstrom": 2.0, "bonds": "Ga at 1.86, Ru at 1.97, Zn at 1.99 Å"}, {"atom": "O33", "spin": 0.16, "from_the_added_atom_angstrom": 1.9, "bonds": "Ru at 1.91, Zn at 2.02, In at 2.04 Å"}], "unpaired_electrons_tried_in_either_method": [1, 3], "starts": {"HSE06": 1, "r²SCAN": 19}, "largest_force_ev_per_angstrom": 0.029, "relaxed_positions_of_atoms_that_moved_over_0.15_angstrom": {"Ga3": [10.22, 3.44, 10.92], "Ga6": [2.21, 6.65, 10.06], "Ga8": [7.79, 7.48, -0.06], "Ga12": [-0.56, 6.55, 0.39], "In16": [8.48, 1.61, 8.42], "In18": [7.18, 4.0, 12.18], "In19": [4.03, 6.66, 2.0], "In22": [9.62, 1.24, 1.39], "In23": [7.56, 4.64, 8.98], "In24": [11.09, 9.29, 10.31], "In25": [1.04, 8.22, 2.47], "In28": [4.4, 4.19, -1.2], "O30": [9.62, 7.71, 10.11], "O33": [7.63, 1.0, 1.01], "O34": [9.22, 3.44, 1.56], "O36": [6.32, 3.68, 10.38], "O38": [3.67, 0.1, 8.5], "O39": [5.39, 7.38, 3.66], "O40": [8.93, 10.58, 9.84], "O41": [10.58, 9.99, 1.31], "O44": [4.3, 4.92, 3.06], "O45": [3.84, 9.53, 4.89], "O47": [7.74, 9.06, 1.05], "O54": [2.23, 6.69, 3.01], "O55": [0.45, 5.01, 0.06], "O58": [3.29, 5.56, 11.23], "O62": [8.45, 5.65, 11.04], "O63": [6.72, 0.68, 9.11], "O65": [6.02, 7.06, 0.69], "O66": [0.33, 1.98, 0.3], "O71": [7.54, 3.18, 7.41], "O76": [4.56, 2.8, 8.09], "O77": [9.15, 3.23, 9.49], "O78": [7.18, 5.29, 2.89], "O80": [6.93, 8.55, 9.54], "O85": [9.96, 7.2, 2.13], "O86": [5.9, 1.18, 6.37], "O88": [1.13, 7.65, 0.41], "Zn93": [0.38, 3.26, 3.49], "Zn94": [2.16, 4.12, 0.82], "Zn96": [5.31, 7.23, 9.84], "Zn98": [9.17, 9.12, 2.39], "Zn101": [6.72, 1.25, 2.79], "Zn104": [6.16, 8.53, 2.21]}}, {"charge": "+1", "unpaired_electrons": 2, "carriers": "on or beside the defect", "lowest_of_the_charges_tried_at_fermi_levels": "above 1.45 eV and below 2.40 eV", "formation_energy_in_r2scan_ev": 1.11, "correction_included_in_hse06_ev": 0.13, "bonds_of_the_added_Ru": "O at 1.90, O at 1.93, O at 1.98, O at 2.08, O at 2.09, O at 2.12 Å", "atoms_with_most_spin": [{"atom": "Ru105", "spin": 1.52}, {"atom": "O33", "spin": 0.13, "from_the_added_atom_angstrom": 1.9, "bonds": "Ru at 1.93, Zn at 2.00, In at 2.02 Å"}, {"atom": "O63", "spin": 0.12, "from_the_added_atom_angstrom": 1.9, "bonds": "Ga at 1.85, Ru at 1.90, In at 2.11 Å"}], "other_minima": [{"uncorrected_energy_over_this_in_hse06_ev": 0.87, "unpaired_electrons": 4}], "unpaired_electrons_tried_in_either_method": [0, 2, 4], "starts": {"HSE06": 2, "r²SCAN": 20}, "largest_force_ev_per_angstrom": 0.038, "relaxed_positions_of_atoms_that_moved_over_0.15_angstrom": {"Ga3": [10.19, 3.52, 11.1], "Ga6": [2.21, 6.65, 10.05], "Ga8": [7.76, 7.53, -0.04], "Ga12": [-0.56, 6.57, 0.39], "In18": [7.16, 4.06, 12.22], "In19": [4.06, 6.68, 1.99], "In22": [9.66, 0.94, 1.12], "In23": [7.56, 4.64, 9.02], "In24": [11.06, 9.26, 10.22], "In25": [1.06, 8.27, 2.43], "In28": [4.39, 4.22, -1.17], "O30": [9.6, 7.68, 10.09], "O33": [7.64, 1.08, 1.03], "O34": [9.34, 3.83, 1.83], "O36": [6.3, 3.7, 10.43], "O38": [3.71, 0.12, 8.48], "O39": [5.37, 7.41, 3.68], "O40": [9.14, 10.64, 9.93], "O44": [4.26, 4.96, 3.13], "O47": [7.73, 9.06, 1.12], "O54": [2.23, 6.72, 2.96], "O55": [0.46, 5.05, 0.04], "O57": [3.56, 8.13, 9.88], "O58": [3.29, 5.56, 11.23], "O62": [8.38, 5.68, 11.03], "O63": [6.77, 0.68, 9.12], "O65": [5.96, 7.09, 0.71], "O66": [0.32, 2.07, 0.39], "O76": [4.6, 2.82, 8.12], "O77": [9.08, 3.21, 9.72], "O80": [6.92, 8.54, 9.54], "O85": [9.97, 7.17, 2.12], "O88": [1.13, 7.65, 0.37], "Zn92": [1.66, 6.04, 4.62], "Zn94": [2.15, 4.13, 0.83], "Zn96": [5.31, 7.29, 9.83], "Zn98": [9.16, 9.03, 2.44], "Zn104": [6.15, 8.57, 2.24]}}, {"charge": "0", "unpaired_electrons": 1, "carriers": "on or beside the defect", "lowest_of_the_charges_tried_at_fermi_levels": "above 2.40 eV", "formation_energy_in_r2scan_ev": 2.89, "bonds_of_the_added_Ru": "O at 1.93, O at 2.01, O at 2.06, O at 2.13, O at 2.18, O at 2.19 Å", "atoms_with_most_spin": [{"atom": "Ru105", "spin": 0.81}], "other_minima": [{"uncorrected_energy_over_this_in_hse06_ev": 0.59, "unpaired_electrons": 3}], "unpaired_electrons_tried_in_either_method": [1, 3, 5], "starts": {"HSE06": 2, "r²SCAN": 21}, "largest_force_ev_per_angstrom": 0.037, "relaxed_positions_of_atoms_that_moved_over_0.15_angstrom": {"Ga3": [10.19, 3.52, 11.11], "Ga6": [2.2, 6.65, 10.04], "Ga8": [7.74, 7.52, -0.03], "Ga12": [-0.57, 6.58, 0.38], "In18": [7.18, 3.98, 12.24], "In19": [4.07, 6.67, 1.97], "In22": [9.64, 0.92, 1.08], "In23": [7.57, 4.63, 9.03], "In24": [11.05, 9.29, 10.21], "In25": [1.06, 8.27, 2.4], "In28": [4.39, 4.21, -1.17], "O30": [9.61, 7.69, 10.07], "O33": [7.65, 1.16, 1.04], "O34": [9.35, 3.85, 1.84], "O36": [6.3, 3.7, 10.44], "O39": [5.38, 7.41, 3.68], "O44": [4.24, 4.96, 3.15], "O45": [3.84, 9.54, 4.91], "O47": [7.74, 9.0, 1.17], "O54": [2.24, 6.73, 2.95], "O55": [0.46, 5.05, 0.03], "O57": [3.55, 8.13, 9.87], "O58": [3.27, 5.55, 11.22], "O62": [8.38, 5.68, 11.03], "O65": [5.92, 7.07, 0.71], "O66": [0.32, 2.09, 0.42], "O76": [4.61, 2.81, 8.13], "O77": [9.07, 3.21, 9.73], "O80": [6.91, 8.47, 9.54], "O85": [10.0, 7.16, 2.12], "O88": [1.13, 7.66, 0.35], "Zn92": [1.65, 6.04, 4.62], "Zn94": [2.14, 4.12, 0.82], "Zn96": [5.3, 7.29, 9.82], "Zn98": [9.17, 9.02, 2.44], "Zn104": [6.14, 8.58, 2.24]}}, {"charge": "−1", "unpaired_electrons": 0, "carriers": "on or beside the defect", "formation_energy_in_r2scan_ev": 5.68, "correction_included_in_hse06_ev": 0.15, "bonds_of_the_added_Ru": "O at 2.01, O at 2.08, O at 2.15, O at 2.24, O at 2.28, O at 2.30 Å", "other_minima": [{"uncorrected_energy_over_this_in_hse06_ev": -0.11, "unpaired_electrons": 2, "carriers": "some away from the defect"}, {"uncorrected_energy_over_this_in_hse06_ev": 0.55, "unpaired_electrons": 4, "carriers": "some away from the defect"}], "unpaired_electrons_tried_in_either_method": [0, 2, 4], "starts": {"HSE06": 3, "r²SCAN": 16}, "largest_force_ev_per_angstrom": 0.038, "relaxed_positions_of_atoms_that_moved_over_0.15_angstrom": {"Ga1": [5.77, 5.34, 4.08], "Ga3": [10.23, 3.53, 11.1], "Ga8": [7.74, 7.58, 0.0], "Ga12": [-0.57, 6.6, 0.33], "In18": [7.24, 3.67, 12.28], "In19": [4.11, 6.66, 1.97], "In22": [9.57, 0.88, 0.98], "In23": [7.6, 4.69, 9.08], "In24": [11.11, 9.32, 10.18], "In25": [1.1, 8.22, 2.38], "In28": [4.42, 4.23, -1.16], "O30": [9.68, 7.75, 10.02], "O33": [7.69, 1.55, 1.12], "O36": [6.32, 3.8, 10.48], "O39": [5.42, 7.39, 3.66], "O44": [4.23, 4.96, 3.18], "O45": [3.82, 9.5, 4.91], "O47": [7.78, 9.0, 1.26], "O53": [5.6, 2.71, 2.16], "O54": [2.27, 6.7, 2.95], "O55": [0.49, 5.07, -0.02], "O58": [3.3, 5.55, 11.22], "O62": [8.45, 5.77, 11.0], "O63": [6.77, 0.76, 9.09], "O65": [5.91, 7.15, 0.71], "O66": [0.29, 2.06, 0.41], "O76": [4.59, 2.87, 8.11], "O77": [9.07, 3.24, 9.76], "O78": [7.13, 5.2, 2.84], "O80": [6.95, 8.51, 9.55], "O85": [10.05, 7.17, 2.1], "O87": [4.01, 8.85, 1.8], "O88": [1.17, 7.67, 0.33], "Zn92": [1.65, 6.03, 4.62], "Zn93": [0.07, 3.28, 3.19], "Zn94": [2.15, 4.14, 0.81], "Zn96": [5.34, 7.33, 9.8], "Zn98": [9.24, 9.04, 2.46], "Zn101": [6.74, 1.24, 2.8], "Zn102": [2.31, 1.27, 9.38], "Zn104": [6.14, 8.61, 2.24]}}]}